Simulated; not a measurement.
{"formula": "KCrAs2OSe6", "space_group": "C2", "property": "effective masses", "method": {"name": "r²SCAN+rVV10 without spin–orbit coupling or phonons, as the bare bands' conductivity masses, averaged over each edge's carriers at 300 K", "program": "The DFT code and BoltzTraP2 26.3.1", "known_error": "We have no test on magnets or on bands as narrow as its holes', whose masses depend strongly on the functional, and whose real carriers often hop as small polarons."}, "notes": ["A carrier's mass is the harmonic mean over directions.", "The distance to the next band is the least at one k-point, among the states within 0.1 eV of the edge.", "The moments are held in their order, which a real crystal may have lost at 300 K. Another order, even of nearly the same energy, can halve or double a heavy mass.", "The remaining notes are on the crystal's structure and ground state.", "Without a U, the gap in r²SCAN+rVV10 of a compound with moments on an open d shell can be several times too narrow.", "r²SCAN+rVV10 can choose the wrong magnetic order, or give one to a crystal that really has none."], "caution": "The crystal's structure or ground state is in some doubt; see the notes after the results.", "structure": {"cell": {"a": 8.562, "b": 10.757, "c": 6.458, "beta": 100.54}, "sites": [["K", "2a", 0, 0, 0], ["Cr", "2b", 0, 0.4739, 0.5], ["As", "4c", 0.1914, 0.8101, 0.57], ["O", "2b", 0, 0.8853, 0.5], ["Se", "4c", 0.1547, 0.6318, 0.7519], ["Se", "4c", 0.1718, 0.4614, 0.2225], ["Se", "4c", 0.1836, 0.3106, 0.716]], "relaxed_in": "r²SCAN+rVV10", "starting_structure": "a calculated one from the Open Quantum Materials Database"}, "values": {"electron_mass_mₑ": 0.78, "electron_masses_by_direction_mₑ": {"along b": 0.65, "at 12° from the normal to the bc plane": 0.74, "at 12° from c": 1.1}, "electron_density_of_states_mass_mₑ": 1.3, "effective_density_of_conduction_states_at_300_K_per_cm3": 3.7e+19, "distance_to_the_next_conduction_band_of_its_spin_eV": 0.07, "hole_mass_mₑ": 3.3, "hole_masses_by_direction_mₑ": {"at 24° from the normal to the ab plane": 1.9, "at 9° from [10−1]": 4.4, "along b": 6.6}, "hole_density_of_states_mass_mₑ": 3.4, "effective_density_of_valence_states_at_300_K_per_cm3": 1.6e+20, "distance_to_the_next_valence_band_of_its_spin_eV": 0.02}, "ground_state": {"method": "r²SCAN+rVV10", "program": "dft", "energy_above_hull_meV_per_atom": 156, "magnetic_order": "antiferromagnetic"}, "notes_on_the_results": {"notes": ["The magnetic cell is twice as large as the crystal's primitive cell. That folds the bands, so the next band can be the same one, brought from another wavevector.", "The remaining notes are on the crystal's structure and ground state.", "The crystal's relaxation moved far from the starting structure."]}, "run_times": {"this_property": ["r²SCAN+rVV10 single point with band energies, 7 runs (22 atoms, 72 k-points, spin-polarised): from 36 s (bands at 1 k-point) to 6.5 min (bands at 320 k-points) on 16 vCPUs (Intel Xeon), summing to 27 min.", "BoltzTraP2, band interpolation and Boltzmann transport (22 atoms, 16 bands, 541 irreducible k-points): 24 s on 4 vCPUs (Intel Xeon).", "Together these used 7.3 vCPU-hours."]}}